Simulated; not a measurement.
{"material": "amorphous SiO₂/largely crystalline HfO₂ with an oxide layer of 75% Ac and 25% Lu", "family": "dipole layers between amorphous silica and largely crystalline hafnia", "design": {"dopant": "Ac", "codopant": "Lu", "share": 25}, "added_cations_1e14_per_cm2": {"Ac": 5.44, "Lu": 1.81}, "method": "Learned potentials made this structure. NEP89 quenched the two films, and PET-MAD relaxed them, and then, with every mass set to 25 u, melted the middle of the stack at 5000 K, held it at 3200 K for 4.5 ps, cooled it to 1400 K in 9 ps and then to 100 K, and relaxed it. r²SCAN at 500 eV (PAW, Γ point, dipole correction) then relaxed it for up to 12 steps, towards 0.12 eV/Å. Atoms tagged 0 stayed where the potentials put them, and those tagged 2 moved as one body. The undoped stacks' and crystalline oxides' values were calculated beforehand in the DFT code, with the same PAW files. A threshold shift is the vacuum step of a blank, which is the same stack with a layer of HfO₂, less this stack's.", "check_against_measurements": "This method missed its check: for six elements, differences between mean shifts were 0.32 V off, where 0.25 was allowed and predicting no change gives 0.44. That supports a large change's direction, and not its size. The other quantities are unchecked. No measured shift was compared for Ac. No measured shift was compared for Lu.", "limits": "There is no silicon channel, gate metal or fixed charge, and the layer was put at the interface by hand. The potentials have no explicit long-range electrostatics. PET-MAD's energies favour large dipoles more than r²SCAN's do, so it probably exaggerates differences between layers. The slab's free faces can set its gap. The melt's height is fixed by an assumed volume for each oxide, which the added thickness mostly repeats.", "note": "This is one small glass. Its step scatters from glass to glass by 0.6 to 1.2 V, depending on the layer, so only the mean of many is a prediction. A state's shares are as the DFT code divides it among the atoms, and another division would give other shares.", "zero_of_the_shifts": "The blank only adds HfO₂ to HfO₂, which should shift nothing, yet its vacuum step lies 0.26 ± 0.05 V from that of the stack with no layer, for an unknown cause. So the zero of these shifts is unsure by about that much, and those from the blank were mostly more negative than the measured ones.", "threshold_shift_of_all_cells_V": {"mean": -0.499, "standard_error": 0.071, "cells": 128, "mean_from_the_stack_with_no_layer": -0.234}, "r2SCAN": {"vacuum_step_hafnia_less_silica_eV": -1.23, "slab_gap_eV": 3.496, "highest_filled_state_shares": {"O": 0.95, "Si": 0.02, "Hf": 0.0, "Ac": 0.03, "Lu": 0.0}, "lowest_empty_state_shares": {"O": 0.39, "Si": 0.0, "Hf": 0.61, "Ac": 0.0, "Lu": 0.0}, "threshold_shift_V": -0.362, "largest_force_left_eV_per_angstrom": 2.038, "dopants": {"Ac": {"effective_coordination_number": 5.56, "oxygen_bond_angstrom": 2.537, "share_of_its_oxygens_on_Si": 0.7, "share_of_its_oxygens_on_Hf": 0.26}, "Lu": {"effective_coordination_number": 5.91, "oxygen_bond_angstrom": 2.272, "share_of_its_oxygens_on_Si": 0.46, "share_of_its_oxygens_on_Hf": 0.54}}, "Si_O_Si_bridges": 40, "oxygens_on_one_Si": 16, "O_O_bonds": 0}, "structure_from_the_learned_potentials": {"cell_angstrom": [10.5, 10.5, 30.0], "elements": "O O O Si O O Si O O Si Si Si O O Si Si O Si O Si O Si Si Si O O Si O Si O O O Si Si O O Si O O Si O O Si O O O O O O O O O O Si O Si Si O O Si O O O O O O O O Si O O O O O O O Hf Hf Hf Hf Hf Hf O Hf O Hf O O O O Hf O Hf O O O Hf O O Hf O O O O O O Hf Hf O O O O Hf Hf O O O O O O O O O O Hf O O O O O Hf Hf Hf Hf O Hf O Hf O O O O O Hf O O O O Ac Ac O Ac Lu O O Ac O Ac Ac O Lu O O O", "tags": "10010000100000111011110111110010001010000100001011110011000110000111010121122221211111121222112222112211111121212121211121222121221122221212122111111111111111111111", "positions_angstrom": [[2.125, 7.424, 11.312], [1.394, 6.51, 7.615], [8.62, 4.161, 5.358], [1.08, 6.17, 10.719], [8.257, 10.079, 8.897], [5.277, 7.773, 5.83], [3.845, 8.242, 6.397], [9.301, 0.424, 6.796], [4.505, 8.321, 10.348], [4.896, 7.31, 9.108], [1.675, 0.043, 8.983], [8.517, 4.153, 8.486], [9.757, 8.275, 7.529], [2.667, 0.768, 7.946], [8.364, 10.076, 10.576], [7.15, 2.304, 11.369], [6.073, 2.605, 12.614], [6.628, 7.547, 6.683], [4.557, 5.786, 9.738], [3.103, 8.768, 11.083], [3.916, 2.9, 10.112], [10.237, 0.14, 12.836], [4.367, 3.67, 6.4], [4.4, 9.13, 13.94], [7.909, 8.671, 11.143], [10.486, 5.297, 11.592], [8.877, 4.792, 11.394], [0.788, 4.282, 15.002], [2.022, 5.938, 6.232], [6.277, 7.185, 8.25], [10.104, 5.667, 17.016], [3.202, 4.806, 6.266], [3.911, 0.792, 6.936], [8.727, 9.536, 7.447], [6.414, 2.581, 9.894], [3.847, 7.892, 8.001], [0.176, 5.709, 15.43], [3.892, 2.138, 5.978], [4.679, 3.568, 7.99], [0.535, 7.675, 8.336], [0.061, 2.708, 6.526], [8.502, 3.176, 11.603], [7.195, 4.681, 6.028], [7.486, 8.92, 6.616], [1.434, 8.998, 8.579], [0.747, 5.16, 5.516], [9.096, 0.815, 13.761], [3.81, 9.864, 6.155], [0.126, 7.028, 9.742], [7.363, 0.718, 11.239], [3.175, 9.002, 14.985], [5.746, 4.961, 14.071], [7.202, 4.192, 7.566], [10.064, 4.243, 6.177], [7.939, 5.638, 12.309], [3.61, 4.609, 10.442], [5.148, 2.332, 8.918], [7.341, 6.294, 5.967], [0.371, 0.977, 8.782], [5.708, 3.376, 14.08], [2.456, 10.218, 10.427], [2.702, 7.331, 5.643], [9.688, 4.899, 7.629], [8.979, 2.593, 8.602], [5.714, 4.137, 5.55], [2.077, 5.07, 10.04], [3.584, 4.528, 12.058], [8.439, 4.971, 9.838], [9.943, 1.676, 7.651], [4.102, 2.964, 14.446], [5.21, 1.019, 7.932], [3.574, 9.459, 12.48], [10.019, 0.832, 24.642], [3.129, 4.316, 17.195], [10.092, 9.604, 20.921], [1.27, 3.226, 22.626], [3.022, 4.643, 23.108], [1.27, 1.98, 24.214], [8.276, 7.225, 24.217], [1.059, 2.968, 20.53], [6.522, 4.644, 23.107], [6.302, 0.226, 19.28], [3.131, 1.236, 17.236], [8.278, 8.3, 20.46], [6.508, 9.564, 21.01], [6.487, 5.642, 18.945], [1.404, 6.59, 18.924], [8.281, 8.474, 22.635], [6.21, 1.087, 17.509], [1.271, 5.753, 22.827], [10.022, 9.889, 23.12], [1.273, 8.475, 22.634], [1.362, 8.082, 20.518], [6.782, 1.872, 20.389], [10.026, 8.521, 24.597], [3.021, 8.523, 24.59], [8.271, 1.978, 24.212], [3.019, 3.276, 24.583], [4.764, 9.331, 18.916], [8.247, 3.232, 20.549], [10.02, 3.274, 24.588], [4.77, 0.505, 22.824], [10.037, 4.383, 20.976], [8.408, 7.028, 18.705], [2.986, 6.944, 20.902], [8.039, 8.692, 15.616], [4.685, 8.012, 20.533], [2.961, 5.304, 18.939], [4.773, 5.757, 22.819], [1.562, 1.305, 19.588], [6.519, 3.274, 24.578], [3.022, 3.955, 20.629], [3.019, 9.891, 23.116], [3.053, 0.055, 18.915], [3.026, 6.08, 24.636], [6.508, 4.397, 20.996], [8.273, 0.501, 22.828], [6.569, 7.108, 20.471], [5.38, 10.386, 14.148], [2.986, 9.544, 20.887], [3.021, 0.835, 24.639], [8.242, 9.885, 19.042], [1.269, 0.503, 22.829], [4.768, 3.231, 22.624], [6.521, 9.892, 23.116], [4.415, 1.279, 19.788], [6.523, 6.081, 24.635], [9.347, 6.327, 14.741], [8.277, 3.226, 22.626], [8.274, 5.754, 22.824], [10.203, 0.196, 19.103], [4.985, 3.01, 20.538], [4.77, 1.981, 24.208], [4.774, 7.227, 24.214], [10.022, 6.079, 24.64], [10.023, 4.64, 23.112], [10.305, 0.66, 17.158], [1.273, 7.226, 24.218], [4.571, 6.481, 19.018], [6.524, 8.523, 24.588], [1.312, 9.334, 18.778], [4.772, 8.479, 22.632], [6.519, 0.834, 24.636], [10.023, 5.684, 19.117], [9.726, 1.924, 20.103], [6.444, 2.721, 15.355], [1.18, 0.918, 13.098], [1.414, 6.77, 15.305], [3.303, 1.686, 12.517], [7.483, 0.478, 15.42], [10.015, 7.084, 20.634], [3.603, 5.791, 14.177], [4.817, 2.677, 16.924], [9.831, 0.018, 11.222], [8.288, 4.424, 18.97], [0.93, 9.081, 15.476], [0.962, 4.026, 18.854], [7.736, 7.677, 13.212], [1.193, 2.739, 16.714], [6.471, 5.886, 17.038], [8.195, 6.85, 16.547], [10.396, 9.103, 13.421], [5.24, 3.88, 18.767], [5.123, 7.693, 13.727]]}, "structure_after_r2SCAN": {"cell_angstrom": [10.5, 10.5, 30.0], "elements": "O O O Si O O Si O O Si Si Si O O Si Si O Si O Si O Si Si Si O O Si O Si O O O Si Si O O Si O O Si O O Si O O O O O O O O O O Si O Si Si O O Si O O O O O O O O Si O O O O O O O Hf Hf Hf Hf Hf Hf O Hf O Hf O O O O Hf O Hf O O O Hf O O Hf O O O O O O Hf Hf O O O O Hf Hf O O O O O O O O O O Hf O O O O O Hf Hf Hf Hf O Hf O Hf O O O O O Hf O O O O Ac Ac O Ac Lu O O Ac O Ac Ac O Lu O O O", "tags": "10010000100000111011110111110010001010000100001011110011000110000111010121122221211111121222112222112211111121212121211121222121221122221212122111111111111111111111", "positions_angstrom": [[2.094, 7.323, 11.167], [1.394, 6.51, 7.615], [8.62, 4.161, 5.358], [1.146, 6.04, 10.586], [8.257, 10.079, 8.897], [5.277, 7.773, 5.83], [3.845, 8.242, 6.397], [9.301, 0.424, 6.796], [4.485, 8.31, 10.363], [4.896, 7.31, 9.108], [1.675, 0.043, 8.983], [8.517, 4.153, 8.486], [9.757, 8.275, 7.529], [2.667, 0.768, 7.946], [8.388, 9.949, 10.545], [7.286, 2.126, 11.187], [6.254, 2.502, 12.404], [6.628, 7.547, 6.683], [4.675, 5.793, 9.759], [3.011, 8.669, 11.048], [4.032, 2.897, 10.141], [10.338, 0.102, 12.718], [4.367, 3.67, 6.4], [3.922, 8.906, 14.034], [7.94, 8.494, 10.965], [10.625, 5.039, 11.373], [9.072, 4.438, 11.319], [0.468, 3.667, 14.212], [2.022, 5.938, 6.232], [6.277, 7.185, 8.25], [9.542, 4.505, 16.197], [3.202, 4.806, 6.266], [3.911, 0.792, 6.936], [8.727, 9.536, 7.447], [6.511, 2.464, 9.763], [3.847, 7.892, 8.001], [0.069, 5.001, 14.948], [3.892, 2.138, 5.978], [4.679, 3.568, 7.99], [0.535, 7.675, 8.336], [0.061, 2.708, 6.526], [8.754, 2.803, 11.293], [7.195, 4.681, 6.028], [7.486, 8.92, 6.616], [1.434, 8.998, 8.579], [0.747, 5.16, 5.516], [9.257, 0.767, 13.746], [3.81, 9.864, 6.155], [0.125, 6.923, 9.687], [7.311, 0.514, 11.206], [2.767, 8.384, 15.013], [6.253, 4.744, 13.961], [7.202, 4.192, 7.566], [10.064, 4.243, 6.177], [8.19, 4.987, 12.482], [3.721, 4.626, 10.504], [5.148, 2.332, 8.918], [7.341, 6.294, 5.967], [0.371, 0.977, 8.782], [6.018, 3.14, 13.928], [2.476, 10.186, 10.397], [2.702, 7.331, 5.643], [9.688, 4.899, 7.629], [8.979, 2.593, 8.602], [5.714, 4.137, 5.55], [2.228, 5.009, 9.929], [3.718, 4.62, 12.09], [8.408, 4.906, 9.878], [9.943, 1.676, 7.651], [4.37, 2.865, 14.19], [5.21, 1.019, 7.932], [3.285, 9.298, 12.505], [9.419, -0.314, 23.829], [2.646, 3.324, 16.403], [9.499, 8.499, 20.146], [0.67, 2.079, 21.813], [2.422, 3.496, 22.294], [0.669, 0.834, 23.401], [7.675, 6.078, 23.404], [0.47, 1.902, 19.692], [5.921, 3.497, 22.294], [5.704, -0.851, 18.539], [2.527, 0.359, 16.548], [7.694, 7.207, 19.617], [5.894, 8.449, 20.223], [5.849, 4.621, 18.149], [0.759, 5.529, 18.188], [7.681, 7.328, 21.821], [5.795, 0.127, 16.851], [0.671, 4.607, 22.014], [9.422, 8.742, 22.307], [0.673, 7.328, 21.821], [0.748, 7.0, 19.712], [6.184, 0.795, 19.655], [9.425, 7.375, 23.783], [2.421, 7.377, 23.777], [7.671, 0.831, 23.399], [2.419, 2.129, 23.769], [4.162, 8.277, 18.107], [7.629, 2.182, 19.728], [9.42, 2.127, 23.774], [4.17, -0.642, 22.01], [9.423, 3.309, 20.162], [7.896, 6.027, 17.809], [2.354, 5.875, 20.151], [7.484, 7.796, 14.936], [4.039, 6.945, 19.716], [2.283, 4.198, 18.12], [4.172, 4.611, 22.006], [0.981, 0.164, 18.952], [5.918, 2.128, 23.765], [2.43, 2.878, 19.856], [2.419, 8.745, 22.303], [2.466, -0.954, 18.05], [2.426, 4.934, 23.822], [5.899, 3.326, 20.207], [7.673, -0.645, 22.015], [5.981, 6.03, 19.626], [4.578, 10.402, 14.329], [2.396, 8.428, 20.09], [2.42, -0.312, 23.825], [7.656, 8.838, 18.305], [0.668, -0.644, 22.016], [4.168, 2.084, 21.81], [5.92, 8.746, 22.302], [3.833, 0.184, 19.036], [5.922, 4.934, 23.821], [9.618, 6.221, 14.369], [7.676, 2.079, 21.813], [7.673, 4.608, 22.01], [9.615, -0.834, 18.392], [4.385, 1.942, 19.707], [4.169, 0.834, 23.395], [4.174, 6.081, 23.4], [9.421, 4.932, 23.826], [9.422, 3.494, 22.298], [9.552, -0.298, 16.491], [0.672, 6.079, 23.405], [3.9, 5.38, 18.291], [5.923, 7.376, 23.774], [0.706, 8.298, 17.955], [4.172, 7.333, 21.818], [5.918, -0.312, 23.823], [9.416, 4.603, 18.299], [9.116, 0.887, 19.331], [6.618, 2.213, 15.094], [1.202, 1.013, 12.961], [1.435, 5.764, 15.312], [3.396, 1.522, 12.369], [7.38, -0.228, 15.003], [9.378, 5.99, 19.844], [3.854, 5.399, 14.668], [4.359, 1.593, 16.07], [9.821, -0.007, 11.135], [7.64, 3.408, 18.159], [0.334, 7.993, 15.234], [0.399, 2.963, 18.038], [7.17, 7.062, 12.625], [0.497, 1.766, 15.539], [5.659, 5.31, 16.367], [7.655, 5.82, 15.643], [10.586, 9.081, 13.148], [4.714, 2.812, 17.955], [4.929, 7.667, 13.716]]}, "run_times": ["melt and quench of 2 cells with the learned potential PET-MAD, 64 runs (164 atoms): 3,224 to 7,169 s each on 4 vCPUs (AMD EPYC, Intel Xeon).", "r²SCAN relaxation, 128 runs (164 atoms): 343 to 2,541 s each on 16 vCPUs (AMD EPYC, Intel Xeon).", "HSE06 single point, 4 runs (164 atoms): 760 to 2,092 s each on 16 vCPUs (AMD EPYC, Intel Xeon)."]}